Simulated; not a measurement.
{"formula": "VPdPtAu", "space_group": "P4mm", "property": "Mössbauer parameters", "of": {"nucleus": "197Au"}, "method": {"name": "r²SCAN", "program": "dft", "known_error": "Those of linear gold(I) were 11 to 38% too small, and those of square-planar gold(III) up to 1.9 mm/s off, most of all where the measured one is near zero. These runs use the DFT code's usual PAW data, as the ground state did."}, "notes": ["The hyperfine field rests on the calculated magnetic order, leaves out its orbital and dipolar parts, which can be as large, and isn't given as a value. It has hardly been tested at this nucleus, and may be several times off.", "Spin–orbit coupling is left out, which can move the gradients at and beside Pt and Au. In our tests it moved some heavy elements' by next to nothing, and Bi's in Bi₂Se₃ by over half.", "The gradients are those of the magnetic state, whose order, uneven filling of the orbitals or slight distortion can give a site a gradient or an asymmetry that the structure's symmetry forbids.", "The remaining notes are on the crystal's structure and ground state.", "r²SCAN can give a metal moments that are too large, or that the real one lacks, and can choose the wrong order."], "caution": "The crystal's structure or ground state is in some doubt; see the notes after the results.", "structure": {"cell": {"a": 2.781, "c": 7.95}, "sites": [["V", "1a", 0, 0, 0], ["Pd", "1b", 0.5, 0.5, 0.2306], ["Pt", "1b", 0.5, 0.5, 0.7774], ["Au", "1a", 0, 0, 0.4992]], "relaxed_in": "r²SCAN", "starting_structure": "a calculated one from the Alexandria database"}, "values": {"sites": {"Au": {"isomer_shift_mm_per_s": null, "quadrupole_splitting_mm_per_s": 0.7, "Vzz_1e21_V_per_m2": 6.55, "asymmetry": 0.17, "Vzz_axis": "along c", "contact_hyperfine_field_T": null}}}, "ground_state": {"method": "r²SCAN", "program": "dft", "energy_above_hull_meV_per_atom": 73, "magnetic_order": "antiferromagnetic"}, "notes_on_the_results": {"notes": ["The parameters are for atoms at rest. Velocities are for the γ ray of 77.3 keV. The splitting has the sign of eQVzz, for the ground level's tabulated quadrupole moment Q of +547 mb (Stone, IAEA, INDC(NDS)-0833, 2021).", "At Au the isomer shift comes out as +0.67 mm/s.", "At Au the calculation gives a contact hyperfine field of size 10.9 T.", "By Löwdin's projections in the DFT code, Au's d orbitals hold 9.73 electrons, and dxy + dx²−y² − (dxz + dyz)/2 − dz² is −0.01, with z along the axis of Vzz. These counts move charge from anions to cations, so they compare only between sites with like neighbours, and to about 0.03 electron. A positive imbalance makes Vzz more positive, but uneven p orbitals, which aren't counted, often outweigh it.", "The isomer shift is against a source in Pt, from the density at the nucleus by a straight line that is fitted to the measured shifts of 12 sites. It misses those by nearly a fifth of their range, so the shift isn't given as a value.", "The remaining notes are on the crystal's structure and ground state.", "In its magnetic order, a distortion strains the crystal by up to 0.6%, which is averaged out in the structure that is given."]}, "run_times": {"this_property": ["r²SCAN single point with electric field gradients (8 atoms, 3,360 k-points, spin-polarised): 3.9 min on 16 vCPUs (Intel Xeon).", "r²SCAN single point with electric field gradients on a coarser k-mesh as a check (8 atoms, 1,440 k-points, spin-polarised): 1.7 min on 16 vCPUs (Intel Xeon).", "r²SCAN single point (8 atoms, 1,728 k-points, spin-polarised): 2.2 min on 16 vCPUs (AMD EPYC).", "Together these used 2.1 vCPU-hours."]}}